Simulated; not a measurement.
{"formula": "C7H4BrN3O2", "space_group": "P2_1/c", "property": "refractive index and optical absorption", "method": {"name": "r²SCAN+rVV10 by independent particles, moved to HSE06's gap, without excitons, local fields, phonons or spin–orbit coupling", "program": "dft", "known_error": "In our tests on three crystals of molecules or rare-gas atoms the refractive index was 6 to 9% too high, partly because their relaxed cells are denser than the measured ones."}, "notes": ["Local fields, which are strong in a molecule or a molecular ion, would lower the index most along its bonds, and can halve the birefringence, though they hardly changed a carbonate's.", "The onsets rest on HSE06's gap, which is too narrow in such crystals, and leave out excitons, which lower a real edge and so take back much of that error, or reverse it. In our two tests, that gap lay 0.3 and 0.4 eV above the measured edge of absorption.", "Coordinates of k are in the reciprocal axes of the conventional cell."], "caution": "The crystal's structure or ground state is in some doubt; see the notes after the results.", "structure": {"cell": {"a": 4.148, "b": 14.779, "c": 13.169, "beta": 103.42}, "sites": [["C", "4e", 0.032, 0.1571, 0.1938], ["C", "4e", 0.0374, 0.5795, 0.2565], ["C", "4e", 0.0471, 0.7433, 0.2744], ["C", "4e", 0.1835, 0.5874, 0.1723], ["C", "4e", 0.1913, 0.7508, 0.1911], ["C", "4e", 0.2662, 0.5087, 0.123], ["C", "4e", 0.2657, 0.6738, 0.1358], ["H", "4e", 0.0079, 0.1975, 0.6842], ["H", "4e", 0.0192, 0.0137, 0.2164], ["H", "4e", 0.4663, 0.6267, 0.0161], ["H", "4e", 0.4736, 0.7421, 0.0324], ["O", "4e", 0.2484, 0.2194, 0.0652], ["O", "4e", 0.2751, 0.0735, 0.0845], ["N", "4e", 0.1943, 0.1489, 0.1091], ["N", "4e", 0.3424, 0.0543, 0.5818], ["N", "4e", 0.4091, 0.6809, 0.0561], ["Br", "4e", 0.2969, 0.634, 0.6458]], "relaxed_in": "r²SCAN+rVV10", "starting_structure": "a measured one from the Crystallography Open Database"}, "values": {"refractive_index_at_long_wavelengths": 1.98, "electronic_permittivity": 3.92, "refractive_index_at_589_nm": 2.19, "refractive_index_at_589_nm_by_polarisation": {"at 42° from a": 1.54, "along b": 2.14, "at 28° from c": 2.72}, "birefringence_at_long_wavelengths": 0.791, "birefringence_at_589_nm": 1.184, "abbe_number": null, "onset_of_direct_absorption_at_1_per_μm_eV": 2.56, "onset_above_band_gap_eV": 0.0, "onset_of_direct_absorption_at_10_per_μm_eV": 2.63, "direct_absorption_at_589_nm_per_μm": 0, "efficiency_of_an_ideal_solar_cell_0.5_μm_thick_by_direct_absorption_percent": 11.3}, "ground_state": {"method": "r²SCAN+rVV10", "program": "dft", "energy_above_hull_meV_per_atom": 450, "magnetic_order": "none"}, "notes_on_the_results": {"notes": ["Every transition is moved up by 0.69 eV, which makes the least direct gap 2.56 eV, as in HSE06. That is also its band gap.", "The transition across r²SCAN+rVV10's least direct gap, at the zone-boundary point k = (0.5, 0, 0), is allowed: its Kane energy 2|p|²/m is 1.21 eV, as a mean over polarisations. Another strong transition lies only 0.11 eV higher, and isn't counted.", "Some polarisation reaches 1 per μm at 2.56 eV, and at 2.93 eV all of them do, a spread of 0.36 eV. The first polarisation lies at 32° from c and the last at 47° from a, 89° apart.", "Up to 10 eV, the mean ε₂, smoothed by 0.1 eV, has 6 peaks, of which the lowest in energy and the most prominent are 3.4 at 2.9 eV, 3.3 at 4.2 eV, 3.1 at 5.4 eV and 3.7 at 6.6 eV.", "The mean index rises by 0.5289 from 656 to 486 nm, for an Abbe number of 2.2, which doesn't count, since the crystal absorbs at or near those wavelengths.", "Sunlight (AM1.5G) offers 5.5 mA/cm² above the band gap of 2.56 eV, of which a film 500 nm thick on a mirror, with no reflection at its front, absorbs 5.4. With only the radiative loss of a perfect absorber with that gap, a film's efficiency would be 11.3%.", "The remaining notes are on the crystal's structure and ground state.", "In our tests on crystals of molecules, so narrow a gap in r²SCAN+rVV10 was typically 25 to 40% narrower than HSE06's, which may itself be too narrow."]}, "run_times": {"this_property": ["HSE06 single point with band energies (68 atoms, 12 k-points, bands at 4 k-points): 30 s on 32 vCPUs (AMD EPYC).", "r²SCAN+rVV10 single point with independent-particle optics (68 atoms, 28 k-points, 311 bands, k·p interpolation between the k-points): 46 s on 16 vCPUs (Intel Xeon).", "r²SCAN+rVV10 single point with independent-particle optics (68 atoms, 28 k-points, 1 k-point for the optics, 91 empty bands): 50 s on 16 vCPUs (Intel Xeon).", "Together these used 42 vCPU-minutes."]}}